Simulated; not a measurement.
{"formula": "SiC", "space_group": "F-43m", "property": "point defect", "of": {"defect": "Ge on C's site"}, "method": {"name": "HSE06 supercell at one k-point, with the atoms relaxed from where r²SCAN left them after a search in PBEsol, and corrected for its size, with r²SCAN's changes of energy in a larger supercell of 144 atoms", "program": "VASP 6.6.1, with our DFT code for the band gap and the permittivities, and pydefect 0.10.1 for the correction", "known_error": "This sort of defect wasn't checked systematically, but donors' levels deeper than 0.1 eV were 0.3 eV from measured ones on average, and anion vacancies' 0.5 eV; those tests had no larger supercell and no relaxation in the hybrid. This method failed a later check on impurities of many sorts, though it would have passed without the cases in Ge. It missed 11 of 52 measured levels, and we allowed at most a fifth. With each missed one put at a band edge, it was off by 17% of the gap on average, and a guess of mid-gap by 24%. That leaves out 54 more, which it hadn't settled or hadn't been run for. Of the 33 in hosts other than Ge it missed 2, and was off by 9%, against that guess's 24%."}, "notes": ["Each charge's spin was chosen at a k-point that splits degenerate levels, and in PBEsol unless another came close there, so a higher one may be the true one. An electron that might trap itself beside it wasn't sought. Only the nearest neighbours are listed, so longer bonds may be left out.", "The remaining notes are on the crystal's structure and ground state.", "The gap in r²SCAN is typically 20 to 30% too narrow, by our tests."], "caution": "Some of these results are doubtful; see the notes after them.", "values": {"host_band_gap_eV": 2.23, "stable_charges": [2, 1, 0], "transition_levels": [{"charges": "+2/+1", "above_valence_band_eV": 0.04, "below_conduction_band_eV": 2.19}, {"charges": "+1/0", "above_valence_band_eV": 0.48, "below_conduction_band_eV": 1.75}], "capture_of_a_carrier": {"charge_before": 1, "captures": "electron", "zero_phonon_line_eV": 1.75, "relaxation_energy_eV": 0.36, "mean_phonon_energy_meV": 84, "huang_rhys_factor": 4.3, "classical_barrier_to_nonradiative_capture_eV": 1.33, "emission_peak_if_radiative_eV": 1.39, "emission_width_at_300_K_eV": 0.43}}, "structure": {"cell": {"a": 4.356}, "sites": [["Si", "4a", 0, 0, 0], ["C", "4c", 0.25, 0.25, 0.25]], "relaxed_in": "r²SCAN", "starting_structure": "a measured one from the Crystallography Open Database"}, "ground_state": {"method": "r²SCAN", "program": "our DFT code", "energy_above_hull_meV_per_atom": 0, "magnetic_order": "none"}, "notes_on_the_results": {"notes": ["Charges from +4 to −2 were calculated, in a supercell of 72 atoms whose images lie 9.7 Å apart. There, at one mean-value k-point, away from Γ, VASP relaxed 22 defect structures with PBEsol, and then, with r²SCAN, the best at each charge that the defect held. A relaxation stops, often at its first step in the second functional, once it is predicted to gain under 4 meV more in the first or 8 meV in the second, and that gain is counted. One that runs out of steps may have up to 50 meV left. The size correction (after Kumagai and Oba) uses a static permittivity of 9.8.", "VASP then relaxed the perfect cell and six of the defect's structures in HSE06, on the same lattice. The perfect cell's atoms hardly moved. The valence-band top is the perfect cell's highest level, moved by r²SCAN's step from its k-point to the true top, and the gap of 2.2 eV is HSE06's by our DFT code.", "With r²SCAN, VASP also relaxed the states that are stable or nearly so in a larger supercell, of 144 atoms whose images lie 12.7 Å apart, and corrected them likewise. That changed their energies by −0.10 eV at +2, −0.02 eV at +1 and −0.06 eV at 0. HSE06 wasn't run in that cell, and its energies at those charges are given the same changes.", "As the Fermi level rises through the gap, the defect's charge goes from +2 to +1, then 0. (+2/+1) lies 0.04 eV above the valence-band top and 2.19 eV below the conduction-band bottom. (+1/0) lies 0.48 eV above the valence-band top and 1.75 eV below the conduction-band bottom. No negative state was found to be stable in the gap.", "Counting from the valence-band top, the study from r²SCAN's energies, in the same gap, has (+2/+1) at 0.26 eV; (+1/0) at 0.67 eV. Not all of that study's levels are settled.", "At a charge of 0, it has 4 Si at 2.17 Å, where C had 4 Si at 1.89 Å. At a charge of +1, with one unpaired electron and 33% of the atoms' spin on one Ge, it has 4 Si at 2.18 to 2.26 Å, where C had 4 Si at 1.89 Å. At a charge of +2, with two unpaired electrons and 34% of the atoms' spin on one Ge, it has 4 Si at 2.20 to 2.28 Å, where C had 4 Si at 1.89 Å.", "The defect's own relaxation in HSE06 gained 0.07 eV at +4, 0.04 eV at +3, 0.03 eV at +2, 0.20 eV at +1 and 0.00 eV at 0.", "At a charge of +1 the defect can capture an electron from the conduction-band bottom, which frees 1.75 eV. The atoms then move, by 0.8 amu^½ Å in mass-weighted distance, and give 0.36 eV to phonons, so the emission peaks at 1.39 eV. Of that relaxation, 0.10 eV is the correction for the cell's size, mostly for the ions' polarisation beyond it. The motion and its forces are only those within the cell. By the forces that set off that motion, the phonons' mean energy is 84 meV, and so the Huang–Rhys factor is 4.3. That makes the band 0.41 eV wide at half its height in the cold, and 0.43 eV at 300 K. The two states' parabolas cross 1.3 eV up, which is the classical barrier to capture without light. Any error in HSE06's gap passes into these energies. Stiff modes rule the phonons' mean energy, so the Huang–Rhys factor is a lower bound. In our one test, HSE06 put the emission of C in GaN 0.6 eV too low.", "That near the valence-band top, and at so high a charge, (+2/+1) may not lie in the gap at all, given the error of the correction for the cell's size.", "The functionals r²SCAN and HSE06 agree that this defect can turn positive (a donor level), but not on its charges: in r²SCAN it is stable at a charge of +1 and 0; in HSE06 at +2, +1 and 0. A level counts here however deep it is, and needn't dope the crystal. In r²SCAN a state at a disputed charge isn't counted, so that difference may not be real. Further charges may be stable in r²SCAN. The one level that can be compared is (+1/0): r²SCAN and HSE06 put it 30% and 22% of the way up their gaps, and differ by 8% of the gap. These results aren't independent: the hybrid starts from r²SCAN's structures and spins and tries no other charge, and r²SCAN takes HSE06's band edges. The defect wasn't calculated in DD-RSH-CAM.", "Across a series of dopants on C's site in this crystal, r²SCAN, HSE06 and DD-RSH-CAM only partly agree on the trend of the levels that all three give as values. Among 7 dopants, 14 pairs of those levels have the same charges and lie at least 5% of the gap apart in some functional, and all three put 10 of these pairs in the same order. That leaves out any level that one of them doesn't settle, on which they may agree less. On whether a dopant can turn positive, negative, both or neither anywhere in the gap, they agree for 7 of the 7 whose stable charges all three give."]}, "run_times": {"this_property": ["Our DFT code, r²SCAN single point (2 atoms, 432 k-points): 3 s on 4 vCPUs (AMD EPYC).", "Our DFT code, HSE06 single point with band energies (2 atoms, 432 k-points, bands at 1 k-point): 4 s on 16 vCPUs (AMD EPYC).", "Our DFT code, r²SCAN single point with band energies (2 atoms, 10×10×10 k-mesh, bands at 4 k-points): 3 s on 4 vCPUs (AMD EPYC).", "Our DFT code, r²SCAN DFPT Γ-point phonons, permittivity and Born charges with their ground state (2 atoms, 432 k-points, further k-points of its own for the field's response): 5 s on 4 vCPUs (AMD EPYC).", "pydefect, finite-size charge corrections, 35 runs: 1 to 3 s each on 4 vCPUs (AMD EPYC), summing to 85 s.", "Its runs, timed or not, include those on the perfect crystal, and the semilocal search for the defect's structures."]}}